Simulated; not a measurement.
{"formula": "ScTaIr2Sb2", "space_group": "Pmn2_1", "property": "electric field gradients and quadrupole couplings", "method": {"name": "r²SCAN", "program": "dft", "known_error": "These runs use's own PAW data, which differ from the ground state's."}, "notes": ["The gradients are for atoms at rest. Vzz is the tensor's principal value of largest size. A coupling is the size of eQVzz/h, for the isotope's tabulated quadrupole moment Q (Stone, IAEA, INDC(NDS)-0833, 2021). A site's number counts its element's sites in the structure's order.", "Spin–orbit coupling is left out, which can move the gradients at and beside Ta, Ir and Sb. In our tests it moved some heavy elements' by next to nothing, and Bi's in Bi₂Se₃ by over half.", "The remaining notes are on the crystal's structure and ground state.", "With spin–orbit coupling a gap in r²SCAN is usually too narrow, so it needn't be nearer the real one than the gap without."], "caution": "Some of these results are doubtful; see the notes after them.", "values": {"sites": {"Sc": {"Vzz_1e21_V_per_m2": 1.18, "asymmetry": 0.25, "isotope": "45Sc", "quadrupole_coupling_size_MHz": 6.29, "highest_NQR_line_MHz": 1.34}, "Ta": {"Vzz_1e21_V_per_m2": 2.79, "asymmetry": 0.87, "isotope": "181Ta", "quadrupole_coupling_size_MHz": 214, "highest_NQR_line_MHz": 42.0}, "Ir1": {"Vzz_1e21_V_per_m2": 3.41, "asymmetry": 0.6, "Vzz_axis": "along a", "isotope": "191Ir", "quadrupole_coupling_size_MHz": 67.3, "highest_NQR_line_MHz": 35.6}, "Ir2": {"Vzz_1e21_V_per_m2": 9.41, "asymmetry": 0.7, "Vzz_axis": "along its bonds to Sb and Ta", "isotope": "191Ir", "quadrupole_coupling_size_MHz": 186, "highest_NQR_line_MHz": 100}, "Sb1": {"Vzz_1e21_V_per_m2": -4.19, "asymmetry": 0.99, "isotope": "121Sb", "quadrupole_coupling_size_MHz": 55.0, "highest_NQR_line_MHz": 14.6}, "Sb2": {"Vzz_1e21_V_per_m2": -3.56, "asymmetry": 0.96, "isotope": "121Sb", "quadrupole_coupling_size_MHz": 46.8, "highest_NQR_line_MHz": 12.4}}}, "structure": {"cell": {"a": 4.419, "b": 8.841, "c": 6.244}, "sites": [["Sc", "2a", 0, 0.1243, 0], ["Ta", "2a", 0, 0.623, 0.013], ["Ir", "2a", 0, 0.3865, 0.2726], ["Ir", "2a", 0, 0.8612, 0.2415], ["Sb", "2a", 0, 0.12, 0.4972], ["Sb", "2a", 0, 0.6315, 0.5181]], "relaxed_in": "r²SCAN", "starting_structure": "a calculated one from the Open Quantum Materials Database"}, "ground_state": {"method": "r²SCAN", "program": "dft", "energy_above_hull_meV_per_atom": 0, "magnetic_order": "none"}, "notes_on_the_results": {"notes": ["By Löwdin's projections in the DFT code, Ir1's d orbitals hold 8.11 electrons, and dxy + dx²−y² − (dxz + dyz)/2 − dz² is +0.06, with z along the axis of Vzz; Ir2's d orbitals hold 8.18 electrons, and dxy + dx²−y² − (dxz + dyz)/2 − dz² is +0.16, with z along the axis of Vzz. These counts move charge from anions to cations, so they compare only between sites with like neighbours, and to about 0.03 electron. A positive imbalance makes Vzz more positive, but uneven p orbitals, which aren't counted, often outweigh it.", "The gradient at Ir1 and Ir2 is less sure than the known error says.", "Where the asymmetry is near 1, Vzz's sign and axis say little.", "The remaining notes are on the crystal's structure and ground state.", "Without spin–orbit coupling, a narrow gap in r²SCAN of a compound of Sb, Te, Hg or Tl can be too wide as well as too narrow."]}, "run_times": {"this_property": ["r²SCAN single point with electric field gradients (12 atoms, 144 k-points): 44 s on 4 vCPUs (Intel Xeon).", "r²SCAN single point (12 atoms, 144 k-points): 40 s on 4 vCPUs (AMD EPYC).", "Together these used 5.6 vCPU-minutes."]}}